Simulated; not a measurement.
{"layers_of": "O", "formula": "O", "series": "Only the coverage changes.", "face": "Co(0001)", "about": "Part of a network of reactions for the thermal atomic layer deposition of Co on itself. The slab was cut from the crystal at rev-vdW-DF2's lattice (a = 2.478, c = 4.003 Å), and is 6.0 Å thick, with its lowest 50% of atoms held. It's a magnet in rev-vdW-DF2, with up to 1.7 μB on an atom, and the learned potentials that proposed its structures take no spin. In rev-vdW-DF2's tests of this slab with Cl, CO and an adatom, a finer k-mesh than the energies' moved an energy of adsorption by up to 0.02 eV (1.2%), a wider cell (where the site was the same) by 0.01 eV (0.7%), and more held layers by 0.02 eV (0.9%), where the percentages are of those energies' mean size. r²SCAN+rVV10 makes the clean slab a stronger magnet than rev-vdW-DF2 does (1.80 μB an atom against 1.67), and can stand apart on it: counted from CH₄ and H₂, it puts a C atom 0.67 eV higher, against at most 0.13 on the pure metals without spin.", "method": "Plane-wave PAW DFT in our DFT code. rev-vdW-DF2 made the structures and vibrations, from starts that learned potentials proposed, and r²SCAN+rVV10, optB88-vdW and RPBE are single points on those structures. optB88-vdW is close kin to rev-vdW-DF2, so their agreement shows little. RPBE has no dispersion, so it binds large fragments too weakly, to the slab and to each other. A star marks what is adsorbed. Energies are electronic, with no zero-point energy unless they say so. PET-MAD ran with D3 dispersion. The slab is Co64, with its lowest 32 atoms held, in a cell of 0.85 nm² by 20 Å, with a dipole correction. Its k-mesh is 2×2 shifted for structures and 3×3 shifted for energies, which are extrapolated from a Gaussian smearing of 0.2 eV. Each energy had a search for lower electronic states. rev-vdW-DF2's also tested for a magnet, and the other methods have spin only where it found one. Each layer is the lowest that was found with every copy whole and touching the slab, and with no atom of the slab over about 1.8 Å from its site. It has to repeat with the cell, so an order that doesn't fit is missed. Copies may not come within bonding distance, of about 1.25 single bonds, except by metal, Si or B atoms, or as bare P. Nothing here tests a layer against breaking up, or against a compound of the film.", "known_errors": ["Against 9 binding energies of H, O and small molecules on Ru, Rh and Ir, derived from measurements, the mean absolute error was 0.33 eV (29% of the mean size) in rev-vdW-DF2, 0.49 (43%) in r²SCAN+rVV10, 0.33 (29%) in optB88-vdW and 0.29 (25%) in RPBE. In rev-vdW-DF2, all of them were too strong. RPBE's error is mostly that of NH₃ and two alkanes, which it binds too weakly or not at all. In rev-vdW-DF2, 7 differences between them of over 0.2 eV (0.61 on average) were 25% off, and 100% had the right sign. So rev-vdW-DF2 missed our pass mark (0.2 eV and 25%, with differences under 50% off and 85% right in sign). Trends between faces are barely tested. No measured case had a halogen, a precursor or a large ligand, or was on Mo or a compound.", "Against the 7 densest layers seen in vacuum on Ru and Rh, the mean absolute error was 0.10 of a layer (17% of the mean size) in rev-vdW-DF2, 0.14 (23%) in r²SCAN+rVV10, 0.10 (17%) in optB88-vdW and 0.08 (14%) in RPBE. Ours end where one more molecule binds by under 30 kT, partly at assumed temperatures, and Cl's and Br's were 56% and 31% too dense in rev-vdW-DF2, though slow sticking may limit the measured ones. Against 2 measured falls of binding with coverage on Ru, the mean absolute error was 0.18 eV (41% of the mean size) in rev-vdW-DF2, 0.15 (34%) in r²SCAN+rVV10, 0.18 (40%) in optB88-vdW and 0.07 (16%) in RPBE. So rev-vdW-DF2 met our pass mark (20% in the layers, and 0.2 eV and 50% in the falls). No measured case was of a large ligand, or on Mo or a compound.", "For 42 random fragments and faces, a search twice as long from another seed differed by 0.010 eV a copy on average over 216 counts (4% of their mean change with coverage), and 0.24 at worst, where no atom of the slab had moved by over 0.8 Å. Where one had, it was 0.037 eV a copy on average over 69 counts (11% of their mean change with coverage), and 0.23 at worst.", "In 54 random cases with no spin in the narrower cells, VASP's r²SCAN+rVV10 gave the changes in a copy's mean energy with coverage within 0.011 eV of this program's on average (2.4% of their mean size), and 0.05 eV at worst."], "search": "At each count the learned potential PET-MAD began 64 to 96 relaxations, of ordered and random arrangements and of changes to the lowest. Another learned potential also ranked the lowest, with short anneals. DFT relaxed up to 4 of each count, and a lower one may exist.", "reaction": "½ O2(g) → O*", "how_to_read": "A further copy's energy is the mean for those added since the row before. Structures have z from the clean slab's highest atom. Only the last listed copy vibrates, with everything else still, and it needn't be a typical one.", "clean_face_in_rev-vdW-DF2": {"sides_Å": [[9.91, 0.0], [-4.96, 8.58]], "repeats_of_its_smallest_cell": 16, "work_function_eV": 5.21, "highest_atoms_Å": "Co 0.00 1.43 -1.94; Co -1.24 3.57 -1.94; Co -2.48 5.72 -1.94; Co -3.72 7.87 -1.94; Co 2.48 1.43 -1.94; Co 1.24 3.57 -1.94; Co 0.00 5.72 -1.94; Co -1.24 7.87 -1.94; Co 4.96 1.43 -1.94; Co 3.72 3.57 -1.94; Co 2.48 5.72 -1.94; Co 1.24 7.87 -1.94; Co 7.44 1.43 -1.94; Co 6.20 3.58 -1.94; Co 4.96 5.72 -1.94; Co 3.72 7.87 -1.94; Co 1.24 0.71 0.00; Co 0.00 2.86 0.00; Co -1.24 5.01 0.00; Co -2.48 7.15 0.00; Co 3.72 0.72 0.00; Co 2.47 2.86 0.00; Co 1.24 5.01 0.00; Co 0.00 7.15 0.00; Co 6.19 0.71 0.00; Co 4.95 2.86 0.00; Co 3.72 5.01 0.00; Co 2.48 7.15 0.00; Co 8.67 0.71 0.00; Co 7.43 2.86 0.00; Co 6.19 5.01 0.00; Co 4.95 7.15 0.00"}, "layers": [{"copies": 1, "per_nm²": 1.2, "each_further_copy_eV": {"rev-vdW-DF2": -2.76, "r²SCAN+rVV10": -2.83, "optB88-vdW": -2.79, "RPBE": -2.25, "range": "0.58 eV, 22% of their mean size (0.07 eV without RPBE)", "signs": "agree"}, "in_rev-vdW-DF2": {"copies_by_their_bonds": {"O to 3 Co": 1}, "bonds_to_the_slab_Å": {"O–Co": "1.85"}, "mean_bader_charge_e": -0.93, "work_function_eV": 5.33, "moment_of_the_cell_μB": {"clean": 106.89, "with_it": 106.61}, "largest_move_of_a_slab_atom_Å": 0.11, "the_last_copy's_wavenumbers_cm-1": "369 371 482", "structure_Å": "O 2.48 1.43 1.18"}}, {"copies": 4, "per_nm²": 4.7, "each_further_copy_eV": {"rev-vdW-DF2": -2.79, "r²SCAN+rVV10": -2.85, "optB88-vdW": -2.8, "RPBE": -2.22, "range": "0.63 eV, 24% of their mean size (0.06 eV without RPBE)", "signs": "agree"}, "mean_of_all_copies_eV": {"rev-vdW-DF2": -2.78, "r²SCAN+rVV10": -2.85, "optB88-vdW": -2.8, "RPBE": -2.23}, "in_rev-vdW-DF2": {"copies_by_their_bonds": {"O to 3 Co": 4}, "bonds_to_the_slab_Å": {"O–Co": "1.84"}, "to_the_nearest_other_copy_Å": "4.96", "mean_bader_charge_e": -0.91, "work_function_eV": 5.73, "moment_of_the_cell_μB": {"clean": 106.89, "with_it": 105.54}, "largest_move_of_a_slab_atom_Å": 0.06, "the_last_copy's_wavenumbers_cm-1": "380 382 491", "structure_Å": "O 4.96 5.72 1.14; O 2.48 1.43 1.14; O 0.00 5.72 1.14; O 7.44 1.43 1.14"}}, {"copies": 6, "per_nm²": 7.1, "each_further_copy_eV": {"rev-vdW-DF2": -2.15, "r²SCAN+rVV10": -2.43, "optB88-vdW": -2.17, "RPBE": -1.62, "range": "0.81 eV, 39% of their mean size (0.28 eV without RPBE)", "signs": "agree"}, "mean_of_all_copies_eV": {"rev-vdW-DF2": -2.57, "r²SCAN+rVV10": -2.71, "optB88-vdW": -2.59, "RPBE": -2.02}, "in_rev-vdW-DF2": {"copies_by_their_bonds": {"O to 3 Co": 6}, "bonds_to_the_slab_Å": {"O–Co": "1.81 to 1.86"}, "to_the_nearest_other_copy_Å": "2.71 to 3.62", "mean_bader_charge_e": -0.88, "work_function_eV": 6.18, "moment_of_the_cell_μB": {"clean": 106.89, "with_it": 105.21}, "largest_move_of_a_slab_atom_Å": 0.16, "the_last_copy's_wavenumbers_cm-1": "369 408 497", "structure_Å": "O 1.35 3.62 1.15; O -1.36 3.63 1.13; O -2.45 8.56 1.18; O 4.99 4.27 1.18; O 3.83 7.91 1.15; O 1.12 7.92 1.13"}}, {"copies": 8, "per_nm²": 9.4, "each_further_copy_eV": {"rev-vdW-DF2": -2.0, "r²SCAN+rVV10": -1.5, "optB88-vdW": -2.0, "RPBE": -1.44, "range": "0.56 eV, 32% of their mean size (0.50 eV without RPBE)", "signs": "agree"}, "mean_of_all_copies_eV": {"rev-vdW-DF2": -2.43, "r²SCAN+rVV10": -2.41, "optB88-vdW": -2.44, "RPBE": -1.88}, "in_rev-vdW-DF2": {"copies_by_their_bonds": {"O to 3 Co": 8}, "bonds_to_the_slab_Å": {"O–Co": "1.80 to 1.83"}, "to_the_nearest_other_copy_Å": "2.93", "mean_bader_charge_e": -0.82, "work_function_eV": 6.44, "moment_of_the_cell_μB": {"clean": 106.89, "with_it": 99.26}, "largest_move_of_a_slab_atom_Å": 0.13, "the_last_copy's_wavenumbers_cm-1": "379 398 532", "structure_Å": "O 7.44 1.49 1.18; O 2.48 1.49 1.18; O 2.48 5.78 1.18; O -2.48 5.78 1.18; O 0.00 4.22 1.25; O 0.00 8.51 1.25; O 4.96 4.22 1.25; O 4.96 8.51 1.25"}}, {"copies": 10, "per_nm²": 11.8, "each_further_copy_eV": {"rev-vdW-DF2": -1.71, "r²SCAN+rVV10": -1.52, "optB88-vdW": -1.74, "RPBE": -1.04, "range": "0.70 eV, 47% of their mean size (0.22 eV without RPBE)", "signs": "agree"}, "mean_of_all_copies_eV": {"rev-vdW-DF2": -2.28, "r²SCAN+rVV10": -2.23, "optB88-vdW": -2.3, "RPBE": -1.71}, "in_rev-vdW-DF2": {"copies_by_their_bonds": {"O to 3 Co": 10}, "bonds_to_the_slab_Å": {"O–Co": "1.78 to 1.85"}, "to_the_nearest_other_copy_Å": "2.55 to 2.77", "mean_bader_charge_e": -0.78, "work_function_eV": 6.69, "moment_of_the_cell_μB": {"clean": 106.89, "with_it": 93.52}, "largest_move_of_a_slab_atom_Å": 0.35, "the_last_copy's_wavenumbers_cm-1": "400 472 553", "structure_Å": "O 2.51 4.30 1.23; O 1.44 7.89 1.19; O 2.43 1.53 1.17; O -1.11 2.19 1.24; O 7.40 4.49 1.26; O 0.02 5.55 1.19; O -1.35 7.85 1.17; O 4.93 5.73 1.17; O 5.98 2.13 1.25; O 0.06 -0.10 1.25"}}, {"copies": 12, "per_nm²": 14.1, "each_further_copy_eV": {"rev-vdW-DF2": -1.34, "r²SCAN+rVV10": -1.27, "optB88-vdW": -1.35, "RPBE": -0.63, "range": "0.72 eV, 63% of their mean size (0.08 eV without RPBE)", "signs": "agree"}, "mean_of_all_copies_eV": {"rev-vdW-DF2": -2.13, "r²SCAN+rVV10": -2.07, "optB88-vdW": -2.14, "RPBE": -1.53}, "in_rev-vdW-DF2": {"copies_by_their_bonds": {"O to 3 Co": 12}, "bonds_to_the_slab_Å": {"O–Co": "1.78 to 1.84"}, "to_the_nearest_other_copy_Å": "2.40 to 2.63", "mean_bader_charge_e": -0.74, "work_function_eV": 6.86, "moment_of_the_cell_μB": {"clean": 106.89, "with_it": 89.05}, "largest_move_of_a_slab_atom_Å": 0.29, "the_last_copy's_wavenumbers_cm-1": "514 549 560", "structure_Å": "O 2.29 4.19 1.20; O 1.35 7.94 1.16; O 2.46 1.52 1.15; O -1.07 2.20 1.20; O -2.35 4.34 1.26; O 0.01 5.61 1.16; O -1.28 7.90 1.16; O 4.89 4.19 1.26; O 6.10 2.00 1.23; O 5.02 8.67 1.23; O 3.59 6.50 1.25; O -3.61 6.52 1.27"}}, {"copies": 13, "per_nm²": 15.3, "each_further_copy_eV": {"rev-vdW-DF2": -0.81, "r²SCAN+rVV10": -1.14, "optB88-vdW": -0.77, "RPBE": 0.01, "range": "1.15 eV, 168% of their mean size (0.37 eV without RPBE)", "signs": "too near zero to tell"}, "mean_of_all_copies_eV": {"rev-vdW-DF2": -2.02, "r²SCAN+rVV10": -2.0, "optB88-vdW": -2.04, "RPBE": -1.41}, "in_rev-vdW-DF2": {"copies_by_their_bonds": {"O to 3 Co": 13}, "bonds_to_the_slab_Å": {"O–Co": "1.76 to 1.85"}, "to_the_nearest_other_copy_Å": "2.38 to 2.70", "mean_bader_charge_e": -0.72, "work_function_eV": 6.81, "moment_of_the_cell_μB": {"clean": 106.89, "with_it": 88.39}, "largest_move_of_a_slab_atom_Å": 0.27, "the_last_copy's_wavenumbers_cm-1": "474 530 542", "structure_Å": "O 2.51 5.81 1.23; O 2.42 1.19 1.16; O 6.21 3.59 1.25; O 4.90 1.31 1.17; O -1.20 3.53 1.20; O 7.55 1.34 1.16; O 9.91 0.00 1.22; O 1.25 7.84 1.13; O 4.95 5.88 1.20; O 3.69 3.55 1.25; O 1.18 3.45 1.23; O -0.04 5.81 1.23; O -2.49 5.98 1.17"}}, {"copies": 14, "per_nm²": 16.5, "each_further_copy_eV": {"rev-vdW-DF2": -1.04, "r²SCAN+rVV10": -1.05, "optB88-vdW": -1.03, "RPBE": -0.27, "range": "0.78 eV, 92% of their mean size (0.02 eV without RPBE)", "signs": "agree"}, "mean_of_all_copies_eV": {"rev-vdW-DF2": -1.95, "r²SCAN+rVV10": -1.93, "optB88-vdW": -1.97, "RPBE": -1.33}, "in_rev-vdW-DF2": {"copies_by_their_bonds": {"O to 3 Co": 14}, "bonds_to_the_slab_Å": {"O–Co": "1.77 to 1.81"}, "to_the_nearest_other_copy_Å": "2.37 to 2.70", "mean_bader_charge_e": -0.7, "work_function_eV": 6.85, "moment_of_the_cell_μB": {"clean": 106.89, "with_it": 85.97}, "largest_move_of_a_slab_atom_Å": 0.22, "the_last_copy's_wavenumbers_cm-1": "529 559 626", "structure_Å": "O -1.38 3.50 1.17; O -3.72 7.87 1.27; O -0.02 5.74 1.21; O -1.20 7.96 1.19; O 6.19 2.15 1.23; O 3.85 3.50 1.16; O 1.24 8.03 1.17; O -0.10 1.43 1.19; O 2.50 5.74 1.21; O 2.57 1.43 1.19; O 1.24 3.55 1.21; O 3.67 7.96 1.19; O 5.01 5.64 1.19; O -2.54 5.64 1.19"}}, {"copies": 16, "per_nm²": 18.8, "each_further_copy_eV": {"rev-vdW-DF2": -0.72, "r²SCAN+rVV10": -1.14, "optB88-vdW": -0.71, "RPBE": 0.02, "range": "1.16 eV, 179% of their mean size (0.43 eV without RPBE)", "signs": "too near zero to tell"}, "mean_of_all_copies_eV": {"rev-vdW-DF2": -1.8, "r²SCAN+rVV10": -1.83, "optB88-vdW": -1.81, "RPBE": -1.16}, "in_rev-vdW-DF2": {"copies_by_their_bonds": {"O to 3 Co": 16}, "bonds_to_the_slab_Å": {"O–Co": "1.78"}, "to_the_nearest_other_copy_Å": "2.48", "mean_bader_charge_e": -0.68, "work_function_eV": 6.88, "moment_of_the_cell_μB": {"clean": 106.89, "with_it": 84.54}, "largest_move_of_a_slab_atom_Å": 0.14, "the_last_copy's_wavenumbers_cm-1": "578 611 611", "structure_Å": "O -0.01 5.73 1.20; O -3.72 7.87 1.20; O 4.95 1.43 1.20; O 7.43 1.44 1.20; O -1.25 7.87 1.20; O 3.71 3.58 1.20; O 3.71 7.87 1.20; O 6.19 3.58 1.19; O 1.23 7.87 1.20; O -0.01 1.43 1.20; O -1.25 3.58 1.19; O 2.47 5.73 1.20; O 1.23 3.58 1.20; O 2.47 1.44 1.20; O 4.95 5.73 1.19; O -2.49 5.73 1.19"}}], "denser_layers": "With 17 copies PET-MAD's relaxations left no such layer: two copies came within bonding distance (32 starts). DFT didn't try that count. So the last row is where the search ended, and a real layer may saturate before or after it.", "whether_the_methods_agree_on_further_copies": {"margin_eV": 0.05, "on_each_member's_sign": {"agree": 7, "disagree": 0, "too_close_to_tell": 2}, "on_each_pair's_order": {"agree": 31, "disagree": 2, "too_close_to_tell": 3}}, "at_equilibrium": {"about": "Which of these counts, or none, has the lowest free energy under 10 Pa of O2 as an ideal gas. Every copy is given the last one's harmonic vibrations, or the nearest row's where that copy isn't bound as most are, with modes under 50 cm⁻¹ raised to that. The entropy of their arrangement is left out, so it's rough, and it says nothing of how fast the layer forms, or of whether it reacts instead.", "°C": [200, 300, 400], "copies": {"rev-vdW-DF2": [14, 13, 12], "r²SCAN+rVV10": ["16 or more", "16 or more", "16 or more"], "optB88-vdW": [14, 13, 12], "RPBE": [10, 10, 10]}, "the_next_lowest_in_rev-vdW-DF2": ["16, at +0.05 eV a cell", "14, at +0.01 eV a cell", "13, at +0.02 eV a cell"]}, "doubts": ["Some of these results are doubtful; see the notes after them."], "notes_on_the_results": {"doubts": ["The layer of 4 changes the cell's moment by -1.3 μB in rev-vdW-DF2, but by +1.2 in r²SCAN+rVV10, so their magnetic states may differ.", "The layer of 6 changes the cell's moment by -1.7 μB in rev-vdW-DF2, but by +4.2 in r²SCAN+rVV10, so their magnetic states may differ.", "The layer of 8 changes the cell's moment by -7.6 μB in rev-vdW-DF2, but by +5.3 in r²SCAN+rVV10, so their magnetic states may differ.", "The layer of 10 changes the cell's moment by -13.4 μB in rev-vdW-DF2, but by -5.3 in r²SCAN+rVV10, so their magnetic states may differ.", "The layer of 12 changes the cell's moment by -17.8 μB in rev-vdW-DF2, but by -12.2 in r²SCAN+rVV10, so their magnetic states may differ.", "The layer of 13 changes the cell's moment by -18.5 μB in rev-vdW-DF2, but by -14.0 in r²SCAN+rVV10, so their magnetic states may differ.", "The layer of 14 changes the cell's moment by -20.9 μB in rev-vdW-DF2, but by -15.9 in r²SCAN+rVV10, so their magnetic states may differ."]}, "run_times": ["a search for a fragment's layers with the learned potential PET-MAD (84 atoms): 1,134 s on 16 vCPUs (Intel Xeon).", "anneals by molecular dynamics, and relaxations with a learned potential, and not DFT, 9 runs (65 to 80 atoms): 110 to 180 s each on one shared H100.", "relaxations with a learned potential, and not DFT, 9 runs (65 to 80 atoms): 1 to 2 s each on one shared H100.", "rev-vdW-DF2 relaxation of a slab in our DFT code, 33 runs (64 to 80 atoms): 82 to 454 s each on 16 vCPUs (AMD EPYC, Intel Xeon).", "rev-vdW-DF2 single point on a slab in our DFT code, with a search for lower electronic states, 11 runs (64 to 80 atoms): 131 to 437 s each on 16 vCPUs (AMD EPYC, Intel Xeon).", "r²SCAN+rVV10 single point on a slab in our DFT code, with a search for lower electronic states, 10 runs (64 to 80 atoms): 273 to 1,010 s each on 16 vCPUs (AMD EPYC, Intel Xeon).", "optB88-vdW single point on a slab in our DFT code, with a search for lower electronic states, 10 runs (64 to 80 atoms): 120 to 557 s each on 16 vCPUs (AMD EPYC, Intel Xeon).", "RPBE single point on a slab in our DFT code, with a search for lower electronic states, 10 runs (64 to 80 atoms): 100 to 360 s each on 16 vCPUs (AMD EPYC, Intel Xeon).", "rev-vdW-DF2 force constants of an adsorbate by finite differences in our DFT code, 9 runs (65 to 80 atoms): 113 to 435 s each on 16 vCPUs (AMD EPYC, Intel Xeon)."]}